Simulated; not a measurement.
{"formula": "MgHg2CdS4", "space_group": "I-42m", "property": "Seebeck coefficient against doping and temperature", "of": {"carriers": "electrons"}, "method": {"name": "Boltzmann equation at a constant relaxation time, on HSE06's bands with spin–orbit coupling, as our own script fitted them to its levels and r²SCAN's", "program": "The DFT code and BoltzTraP2 26.3.1"}, "notes": ["BoltzTraP2 interpolated the bands from 169 k-points that symmetry leaves distinct, and misses further points near the edges by about 2 meV.", "Each mass is that of one parabolic band with as many electrons and the same conductivity or Seebeck coefficient.", "The values without an axis are for grains of all orientations side by side.", "While one sign of carrier conducts, the coefficient depends on how the relaxation time changes with energy, and not on its length. The second set of values has scattering in proportion to the density of states, which in doped crystals missed measurements by more, nearly always falling short, and sometimes had the wrong sign.", "The highest power factor is sought among the dopings of 10¹⁷ to 10²¹ per cm³ that give the coefficient the carriers' own sign, and leave the Fermi level within 0.5 eV of the gap.", "Doping only moves the Fermi level in the static crystal's bands, which is crude at 10²¹ per cm³. Phonon drag and polarons are left out, and whether the crystal can be so doped or so heated isn't calculated.", "The remaining notes are on the crystal's structure and ground state.", "Without spin–orbit coupling, a narrow gap in r²SCAN+rVV10 of a compound of Sb, Te, Hg or Tl can be too wide as well as too narrow."], "caution": "Some of these results are doubtful; see the notes after them.", "structure": {"cell": {"a": 5.839, "c": 11.551}, "sites": [["Mg", "2a", 0, 0, 0], ["Hg", "4d", 0, 0.5, 0.25], ["Cd", "2b", 0, 0, 0.5], ["S", "8i", 0.2431, 0.2431, 0.12]], "relaxed_in": "r²SCAN+rVV10", "starting_structure": "a calculated one from the Alexandria database"}, "values": {"net_doping_per_cm3": [1e+18, 1e+19, 1e+20, 1e+21], "seebeck_coefficient_microvolt_per_K": {"300 K": [-266, -102, -27, null], "600 K": [-356, -172, -54, null], "900 K": [-412, -222, -80, null]}, "seebeck_coefficient_with_scattering_by_density_of_states_microvolt_per_K": {"300 K": [-216, -66, -10, null], "600 K": [-302, -123, -21, null], "900 K": [-353, -166, -35, null]}, "seebeck_coefficient_by_axis_microvolt_per_K": {"a": {"300 K": [-266, -101, -27, null], "600 K": [-356, -172, -54, null], "900 K": [-412, -222, -80, null]}, "c": {"300 K": [-266, -102, -28, null], "600 K": [-357, -173, -55, null], "900 K": [-413, -223, -81, null]}}, "conductivity_over_relaxation_time_1e18_per_ohm_m_s": {"300 K": [0.16, 1.5, 12, null], "600 K": [0.15, 1.4, 11, null], "900 K": [0.14, 1.4, 11, null]}, "conductivity_over_relaxation_time_by_axis_1e18_per_ohm_m_s": {"a": {"300 K": [0.16, 1.6, 12, null], "600 K": [0.15, 1.5, 12, null], "900 K": [0.14, 1.4, 11, null]}, "c": {"300 K": [0.15, 1.4, 11, null], "600 K": [0.14, 1.4, 11, null], "900 K": [0.13, 1.3, 11, null]}}, "fermi_level_above_the_conduction_band_bottom_eV": {"300 K": [-0.01, 0.09, 0.39, null], "600 K": [-0.08, 0.07, 0.38, null], "900 K": [-0.18, 0.02, 0.37, null]}, "conductivity_mass_in_electron_masses": {"300 K": [0.18, 0.19, 0.24, null], "600 K": [0.19, 0.2, 0.25, null], "900 K": [0.2, 0.21, 0.25, null]}, "seebeck_mass_in_electron_masses": {"300 K": [0.17, 0.17, 0.2, null], "600 K": [0.17, 0.17, 0.2, null], "900 K": [0.18, 0.18, 0.2, null]}, "highest_power_factor_over_relaxation_time_1e10_W_per_m_K2_s": {"300 K": 1.6, "600 K": 4.5, "900 K": 8.0}, "doping_at_that_power_factor_per_cm3": {"300 K": 6e+18, "600 K": 2e+19, "900 K": 4e+19}, "seebeck_coefficient_at_that_power_factor_microvolt_per_K": {"300 K": -136, "600 K": -136, "900 K": -134}, "gap_of_these_bands_eV": 1.74}, "ground_state": {"method": "r²SCAN+rVV10", "program": "dft", "energy_above_hull_meV_per_atom": 42, "magnetic_order": "none"}, "notes_on_the_results": {"notes": ["The bands are r²SCAN's, corrected by a fit to HSE06's own levels at 53 k-points. Near the edges the fit misses a point that is left out of it by about 4 meV, on average.", "The bands have a gap of 1.74 eV, against a gap of 1.15 eV in r²SCAN with spin–orbit coupling.", "Within 0.3 eV of their bottom, the conduction bands have minima at Γ (one valley).", "A null Seebeck coefficient at one doping is where the Fermi level would lie over 0.5 eV beyond the gap, which wasn't calculated."], "on_the_method": {"known_error": "In our only tests with gaps over 1 eV in r²SCAN, on three oxides and TiCoSb, whose gaps reach 2.2 eV, it fell short of all 14 measured coefficients, typically by a third."}}, "run_times": {"this_property": ["r²SCAN single point, 2 runs (8 atoms): 8 s (75 k-points) and 10 s (200 k-points) on 4 vCPUs (AMD EPYC).", "r²SCAN single point with band energies, 2 runs (8 atoms, 75 k-points): 8 s (bands at 3 k-points) and 15 s (bands at 49 k-points) on 4 vCPUs (AMD EPYC).", "r²SCAN+SOC single point with band energies, 3 runs (8 atoms, 75 k-points): from 15 s (bands at 27 k-points) to 23 s (bands at 66 k-points) on 16 vCPUs (AMD EPYC), summing to 59 s.", "r²SCAN+SOC single point with band energies, 3 runs (8 atoms, 75 k-points): from 19 s (bands at 5 k-points) to 23 s (bands at 12 k-points) on 4 vCPUs (AMD EPYC), summing to 64 s.", "Gaussian-process model of a hybrid's correction to the bands, 3 runs: 1 s each on 4 vCPUs (AMD EPYC), summing to 3 s.", "HSE06+SOC single point with band energies, 2 runs (8 atoms, 16 k-points, light settings): 3.1 min (bands at 20 k-points) and 3.6 min (bands at 28 k-points) on 16 vCPUs (AMD EPYC).", "BoltzTraP2, band interpolation and Boltzmann transport (8 atoms, 12 bands, 169 irreducible k-points): 10 s on 4 vCPUs (AMD EPYC).", "BoltzTraP2, band interpolation and search for valleys (8 atoms, 12 bands, 169 irreducible k-points): 8 s on 4 vCPUs (AMD EPYC).", "Together these used 2.2 vCPU-hours."]}}